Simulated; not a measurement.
{"formula": "Ca2Fe2Si5O14(OH)", "space_group": "P-1", "property": "refractive index and optical absorption", "method": {"name": "r²SCAN+U by independent particles, moved to HSE06's gap, without excitons, local fields, phonons or spin–orbit coupling", "program": "dft", "known_error": "We have no test on magnets, and in our tests on 54 other crystals with direct gaps over 1.2 eV, it missed the refractive index measured below the gap by 3% on average."}, "notes": ["In a magnet one shift for all transitions is crude, and those within an ion's own shell, which colour many such crystals, are missing.", "The onsets share the error of HSE06's gap. In our tests on 44 magnetic insulators of 3d metals, HSE06 missed the measured gap, mostly an edge of absorption, by 0.7 eV on average, and was usually too wide.", "The remaining notes are on the crystal's structure and ground state.", "In our tests on oxides, the gap in r²SCAN with a U missed measured ones by 0.5 eV on average, and was about as often too wide as too narrow.", "r²SCAN+U can choose the wrong magnetic order, or give one to a crystal that really has none."], "values": {"refractive_index_at_long_wavelengths": 1.73, "electronic_permittivity": 3.01, "refractive_index_at_589_nm": 1.76, "refractive_index_at_589_nm_by_polarisation": {"at 43° from a": 1.74, "at 12° from c": 1.76, "at 47° from a": 1.78}, "birefringence_at_long_wavelengths": 0.028, "birefringence_at_589_nm": 0.047, "abbe_number": null, "onset_of_direct_absorption_at_1_per_μm_eV": 1.57, "onset_above_band_gap_eV": 0.01, "onset_of_direct_absorption_at_10_per_μm_eV": 4.85, "direct_absorption_at_589_nm_per_μm": 0, "efficiency_of_an_ideal_solar_cell_0.5_μm_thick_by_direct_absorption_percent": 5.7}, "measured": ["Measured: refractive index 1.731 (babingtonite, at 589 nm, middle principal value).", "Measured: refractive index 1.72 (babingtonite, at 589 nm, least principal value)."], "structure": {"cell": {"a": 6.716, "b": 7.475, "c": 11.619, "alpha": 104.12, "beta": 91.69, "gamma": 93.82}, "sites": [["Ca", "2i", 0.1414, 0.2806, 0.4421], ["Ca", "2i", 0.3008, 0.7387, 0.022], ["Fe", "2i", 0.0588, 0.0952, 0.1438], ["Fe", "2i", 0.1842, 0.5467, 0.7355], ["H", "2i", 0.4772, 0.3865, 0.5951], ["Si", "2i", 0.1063, 0.8272, 0.3352], ["Si", "2i", 0.211, 0.3063, 0.9464], ["Si", "2i", 0.3106, 0.4877, 0.2144], ["Si", "2i", 0.341, 0.7875, 0.553], ["Si", "2i", 0.4256, 0.9605, 0.8142], ["O", "2i", 0.0281, 0.1794, 0.9776], ["O", "2i", 0.0564, 0.0105, 0.2971], ["O", "2i", 0.082, 0.3041, 0.6423], ["O", "2i", 0.1251, 0.3731, 0.2564], ["O", "2i", 0.1571, 0.4691, 0.8854], ["O", "2i", 0.1833, 0.6298, 0.5793], ["O", "2i", 0.2263, 0.8955, 0.467], ["O", "2i", 0.2488, 0.8163, 0.8395], ["O", "2i", 0.2502, 0.7045, 0.2366], ["O", "2i", 0.3395, 0.4261, 0.0696], ["O", "2i", 0.3643, 0.0483, 0.1201], ["O", "2i", 0.3727, 0.1775, 0.8711], ["O", "2i", 0.4352, 0.9332, 0.6713], ["O", "2i", 0.4655, 0.3026, 0.5124], ["O", "2i", 0.4786, 0.5204, 0.7192]], "relaxed_in": "r²SCAN+U (U = 2.5 eV on Fe)", "starting_structure": "a calculated one from the Materials Project"}, "ground_state": {"method": "r²SCAN+U", "program": "dft", "energy_above_hull_meV_per_atom": 1, "magnetic_order": "antiferromagnetic"}, "notes_on_the_results": {"notes": ["Every transition is moved up by 0.56 eV, which makes the least direct gap 1.56 eV, as in HSE06. That is also its band gap.", "The transition across r²SCAN+U's least direct gap is forbidden or nearly so: its Kane energy 2|p|²/m is under 0.01 eV. No transition at that point up to 3.0 eV higher has a mean Kane energy of 1 eV.", "Some polarisation reaches 1 per μm at 1.56 eV, and each has done so by 3.09 eV. But they don't all reach it at once until 4.01 eV.", "Up to 9 eV, the mean ε₂, smoothed by 0.1 eV, has a peak of 0.70 at 4.9 eV.", "The mean index rises by 0.0412 from 656 to 486 nm, for an Abbe number of 18.4, which doesn't count, since the crystal absorbs at or near those wavelengths.", "Sunlight (AM1.5G) offers 26.9 mA/cm² above the band gap of 1.56 eV, of which a film 500 nm thick on a mirror, with no reflection at its front, absorbs 5.1. With only the radiative loss of a perfect absorber with that gap, a film's efficiency would be 5.7%."]}, "run_times": {"this_property": ["HSE06 single point with band energies (100 atoms, 6 k-points, bands at 3 k-points, spin-polarised): 2.7 min on 32 vCPUs (AMD EPYC).", "r²SCAN+U single point with independent-particle optics (100 atoms, 45 k-points, 665 bands, k·p interpolation between the k-points, spin-polarised): 9.2 min on 16 vCPUs (AMD EPYC).", "r²SCAN+U single point with independent-particle optics (100 atoms, 45 k-points, 1 k-point for the optics, 201 empty bands, spin-polarised): 17 min on 16 vCPUs (AMD EPYC).", "Together these used 8.5 vCPU-hours."]}}